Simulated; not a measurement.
{"formula": "RbNi(SeO4)2", "space_group": "R-3", "property": "effective masses", "method": {"name": "r²SCAN+U without spin–orbit coupling or phonons, as the bare bands' conductivity masses, averaged over each edge's carriers at 300 K", "program": "The DFT code and BoltzTraP2 26.3.1"}, "notes": ["A carrier's mass is the harmonic mean over directions.", "The distance to the next band is the least at one k-point, among the states within 0.1 eV of the edge.", "The masses are averaged over magnetic domains.", "The moments are held in their order, which a real crystal may have lost at 300 K. Another order, even of nearly the same energy, can halve or double a heavy mass.", "These masses can depend strongly on the U, and with the same U two codes differed by a quarter in one of our tests. Real carriers in such a crystal may hop as small polarons, which are left out.", "The remaining notes are on the crystal's structure and ground state.", "In our tests on oxides, the gap in r²SCAN with a U missed measured ones by 0.5 eV on average, and was about as often too wide as too narrow.", "r²SCAN+U can choose the wrong magnetic order, or give one to a crystal that really has none."], "caution": "Some of these results are doubtful; see the notes after them.", "structure": {"cell": {"a": 4.875, "c": 25.963}, "sites": [["Rb", "3a", 0, 0, 0], ["Ni", "3b", 0, 0, 0.5], ["Se", "6c", 0, 0, 0.2311], ["O", "6c", 0, 0, 0.2935], ["O", "18f", 0.002, 0.3545, 0.1217]], "relaxed_in": "r²SCAN+U (U = 2.4 eV on Ni)", "starting_structure": "a calculated one from the Alexandria database"}, "values": {"electron_mass_mₑ": 7.0, "electron_masses_by_direction_mₑ": {"in the ab plane": 4.9, "along c": 43}, "electron_density_of_states_mass_mₑ": 9.2, "effective_density_of_conduction_states_at_300_K_per_cm3": 7e+20, "distance_to_the_next_conduction_band_of_its_spin_eV": 1.94, "hole_mass_mₑ": 13, "hole_masses_by_direction_mₑ": {"in the ab plane": 11, "along c": 16}, "hole_density_of_states_mass_mₑ": 11, "effective_density_of_valence_states_at_300_K_per_cm3": 8.8e+20, "distance_to_the_next_valence_band_of_its_spin_eV": 0.15}, "ground_state": {"method": "r²SCAN+U", "program": "dft", "energy_above_hull_meV_per_atom": 60, "magnetic_order": "antiferromagnetic", "kind_of_order_is_decided_in_this_method": false}, "notes_on_the_results": {"notes": ["The gap of these bands, 0.81 eV, is well under HSE06's, 2.26, but HSE06 can overstate the gaps of such compounds, so either may be the nearer.", "The magnetic cell is twice as large as the crystal's primitive cell. That folds the bands, so the next band can be the same one, brought from another wavevector.", "The remaining notes are on the crystal's structure and ground state.", "The magnetic order is undecided, since the lowest states are too close to rank with confidence.", "A distortion to a lower symmetry strains the crystal by up to 2.5% and shifts atoms by up to 0.08 Å, which is averaged out in the structure that is given."], "on_the_method": {"known_error": "We have no test on magnets or on bands as narrow as its electrons' and holes', whose masses depend strongly on the functional and the U, and whose real carriers often hop as small polarons."}}, "run_times": {"this_property": ["r²SCAN+U single point with band energies, 5 runs (24 atoms, 128 k-points, spin-polarised): from 45 s (bands at 1 k-point) to 96 s (bands at 308 k-points) on 16 vCPUs (Intel Xeon), summing to 6.6 min.", "BoltzTraP2, band interpolation and Boltzmann transport (24 atoms, 18 bands, 353 irreducible k-points): 12 s on 4 vCPUs (AMD EPYC).", "Together these used 1.8 vCPU-hours."]}}